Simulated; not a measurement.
{"formula": "YSc3Zn8", "space_group": "P3m1", "property": "optical response and colour of a metal", "method": {"name": "r²SCAN", "program": "dft", "known_error": "In our tests on 21 metals, its reflectance near 633 nm missed the measured one by 4 percentage points in the median, but by 19 to 28 in copper, TiN and AuAl₂, and in an earlier test by 38 in VN."}, "notes": ["The spectrum is that of independent particles, without local fields or spin–orbit coupling. The free electrons' damping isn't calculated, but taken as 0.1 eV. The transitions between bands are smeared by 0.1 eV, and their lifetimes, which would smooth peaks and dips, are left out.", "A reflectance is a flat surface's at normal incidence, and the colour is that of its mirror reflection in daylight. They and ε are means over polarisations. The film is free-standing and has that mean ε, and the sunlight is AM1.5G. The sphere is far smaller than the wavelength, and a value for a range is a mean over photon energy. The dip is the lowest clear local minimum from 390 to 750 nm, and its place is only rough.", "The lowest plasmon is taken as the first energy at which ε₁ rises through zero with an ε₂ under 2, or under 5 if that zero is sharp. The strongest peak of energy loss can lie far higher. Over 8 eV ε₁ often grazes zero, so the plasmon can be many eV wide, and another zero could have counted. Its energy hasn't been tested against measurement."], "structure": {"cell": {"a": 5.282, "c": 8.498}, "sites": [["Y", "1a", 0, 0, 0], ["Sc", "1a", 0, 0, 0.3811], ["Sc", "1b", "1/3", "2/3", 0.4919], ["Sc", "1b", "1/3", "2/3", 0.8649], ["Zn", "1c", "2/3", "1/3", 0.4363], ["Zn", "1c", "2/3", "1/3", 0.9341], ["Zn", "3d", 0.4956, 0.5044, 0.1893], ["Zn", "3d", 0.8368, 0.1632, 0.6812]], "relaxed_in": "r²SCAN", "starting_structure": "a calculated one from the Alexandria database"}, "values": {"unscreened_plasma_energy_of_free_electrons_eV": 3.12, "least_unscreened_plasma_energy_over_polarisations_eV": 2.58, "polarisation_of_plasmon_and_onset": "across c", "lowest_plasmon_eV": 13.32, "interband_onset_eV": null, "reflectance_percent": {"450 nm": 43, "550 nm": 55, "633 nm": 58, "650 nm": 59}, "permittivity_at_633_nm": {"ε1": -5.7, "ε2": 14}, "dip_in_reflectance": {"wavelength_nm": 400, "reflectance_percent": 38}, "interband_ε2": {"0.5 eV": 96, "0.75 eV": 53, "1 eV": 34, "1.25 eV": 36, "1.5 eV": 24, "2 eV": 14, "3 eV": 8.8, "5 eV": 12}, "plasmonic_quality_−ε1/ε2_at_633_nm": 0.41, "colour_CIELAB": {"L*": 79, "a*": -1, "b*": 11, "C*": 11}, "sunlight_absorbed_by_an_opaque_piece_percent": 38, "daylight_through_a_10_nm_film_percent": 33, "width_of_hyperbolic_range_eV": 0.0, "absorption_of_a_small_sphere_in_water_um2_per_um3": {"400 to 700 nm": 23, "700 to 1350 nm": 4.9}, "mean_interband_ε2_from_800_to_2500_nm": 44}, "ground_state": {"method": "r²SCAN", "program": "dft", "energy_above_hull_meV_per_atom": 47, "magnetic_order": "none"}, "notes_on_the_results": {"notes": ["The free electrons' plasma energy is 3.12 eV (3.4 across c and 2.6 along c). The plasmon is given for light polarised across c, where the crystal conducts best. That polarisation's ε₁ first rises through zero at 2.94 eV, but with an ε₂ of 8.7 that is too damped to count as a plasmon. The lowest zero that is sharp, or has little loss, is the plasmon at 13.32 eV.", "Up to 8 eV, the mean ε₂ of the transitions between bands has a local peak of 12 at 5.2 eV. For light polarised across c, the ε₂ of the transitions between bands is already over 1 at 0.3 eV, the lowest energy that is looked at, so no onset is given. A clear window, in which it stays under 1 just above the plasmon, is looked for only where the plasmon lies under 5 eV.", "At 633 nm, depending on the polarisation, it reflects 60% across c and 54% along c, a contrast of 6 points.", "The absorption of a small sphere of it in water has no strong, clear peak between 0.5 and 5 eV. The sphere's plasmon needs ε₁ near −3.5 and a small ε₂.", "From 4.38 eV to 4.80 eV, ε₁ is negative for one polarisation and positive for another, and that is the widest of several such stretches. But to count as hyperbolic it has to be larger in size than ε₂ in both, and no such range is 0.05 eV wide. Within that stretch it comes nearest at 4.68 eV, where ε is −1.5 + 11i across c and 0.56 + 10i along c."]}, "run_times": {"this_property": ["r²SCAN single point with independent-particle optics (12 atoms, 320 k-points, 153 bands, k·p interpolation between the k-points): 1.7 min on 4 vCPUs (AMD EPYC)."]}}